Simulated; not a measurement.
{"title": "The residual resistivity of CuAl2 (θ phase) with Mg on sites of Al, 6.2 for each 100 of all its sites, which is 9% of its Al sites", "composition, at.%": {"Cu": 33.3, "Al": 60.5, "Mg": 6.2}, "the perfect crystal": "CuAl2 (θ phase), I4/mcm (140)", "series": ["The residual resistivity of CuAl2 (θ phase) with Mg on sites of Al", "The residual resistivity of CuAl2 (θ phase) with defects, about 6 for each 100 of all the crystal's sites", "The residual resistivity of aluminides with Mg on sites of Al, about 6 for each 100 of all the crystal's sites"], "method": "The Kubo–Greenwood formula, summed by our own script on the levels and velocities of plane-wave PAW DFT in VASP 6.6.1, in r²SCAN, PBEsol and LDA, all on structures that PBEsol relaxed at 400 eV on 2×2×2 k-points. Each method has one self-consistent run on each cell, on 8 other inequivalent k-points, at 400 eV, with a Gaussian smearing of 0.1 eV and the PBE PAW datasets Mg, Al and Cu. The runs have no spin, and no moments were tried. A periodic cell conducts perfectly by itself, so each one's conductivity, as a mean over directions, was summed with an added scattering rate η of 0.1 to 0.5 eV (a Lorentzian's half width), and fitted to 1/(ρ + aη) + cη. The result is the cells' mean ρ, and the extrapolation is our own. The atoms are at rest, so it leaves out phonons, as well as grain boundaries, surfaces, spin–orbit coupling and localisation beyond the cell.", "structures found by": "Three supercells of different shapes each had 70 Cu and 140 Al sites. In each, 13 random Al atoms were replaced by Mg. Each cell was shaken and relaxed on the learned potential PET-MAD, and PBEsol then relaxed its atoms and its cell. The disorder is frozen in, and wasn't annealed. We didn't calculate whether the crystal would hold so much, or would hold it in this form, so a real film may instead have other defects, clusters or a second phase.", "our tests": "We compared about 680 of our results with about 3 defects for each 100 sites, in PBEsol, with the dilute limit by another method and program, which they needn't match exactly. In hosts with ample carriers, about 530 defects with no spin gave a median of 0.99 times that limit, with four fifths between 0.78 and 1.22 times, and all between 0.3 and 2.5. Another 70 weak scatterers, whose limit is under 5 µΩ·cm, gave 0.8 to 2.3 times, and 34 that were run with spin 0.2 to 1.9. In semimetals and other hosts with few carriers, 46 gave 0.1 to 3.3 times. That leaves out the cases that we call unresolved and ten whose guests lay in another place, and no larger amount was compared. The functionals share these errors, so their spread is no bound on them.", "lab check": "This method narrowly passed its lab check on crystals. r²SCAN (or PBEsol, for three with moments) was off by a factor of 1.32 on average, where our limit for passing is 1.35, against the measured residual resistivities of 21 crystals with 2 to 26% of vacancies or solutes. It gave 0.6 to 1.3 times the measured value, but 3.5 times for one nitride whose perfect crystal is unstable. It put in the right order all ten pairs that differ only in amount, and whose measured values differ by over 20%. None had interstitials or exchanged atoms, and none was of NiAl, TiN, Ru, Mo, Rh or Ir.", "results": {"r²SCAN": {"the residual resistivity, in µΩ·cm": 12.4, "the same from each cell alone, µΩ·cm": [12.5, 13.4, 11.3], "the same from η of 0.2 to 0.6 eV, µΩ·cm": 13.5, "the same for the perfect crystal, which should give zero, µΩ·cm": 0.8, "states at the Fermi level, per eV and atom": 0.33, "the perfect crystal's states there": 0.29}, "PBEsol": {"the residual resistivity, in µΩ·cm": 11.2, "the same from each cell alone, µΩ·cm": [11.4, 12.5, 9.8], "the same from η of 0.2 to 0.6 eV, µΩ·cm": 12.2, "the same for the perfect crystal, which should give zero, µΩ·cm": 0.7, "states at the Fermi level, per eV and atom": 0.35, "the perfect crystal's states there": 0.31}, "LDA": {"the residual resistivity, in µΩ·cm": 11.0, "the same from each cell alone, µΩ·cm": [11.2, 12.3, 9.4], "the same from η of 0.2 to 0.6 eV, µΩ·cm": 11.9, "the same for the perfect crystal, which should give zero, µΩ·cm": 0.7, "states at the Fermi level, per eV and atom": 0.35, "the perfect crystal's states there": 0.31}}, "the methods' range, as % of their mean": 12, "the resistivity over the number of defects for each 100 of all the sites, µΩ·cm": {"r²SCAN": 2.0, "PBEsol": 1.8, "LDA": 1.8}, "each element's rough share of the states at the Fermi level within the atoms' spheres, in r²SCAN, %": {"Cu": 55, "Al": 42, "Mg": 3}, "the relaxed cells, in PBEsol": {"density, g/cm³": 4.41, "the perfect crystal's density, g/cm³": 4.49, "swelling over the perfect crystal with as many sites, % by volume (unsure by 0.5 points or more)": 1.4, "the largest principal strain of any cell against the perfect crystal, at equal volumes, % (unsure by up to 2 points)": 0.8, "rms move of the atoms from their sites, Å": 0.07, "shortest and typical distance from an atom of the first element to the nearest of the second, Å": {"Mg–Mg": [2.88, 3.77], "Mg–Cu": [2.58, 2.62], "Mg–Al": [2.83, 2.86], "Cu–Cu": [2.38, 2.4], "Cu–Al": [2.47, 2.53], "Al–Al": [2.68, 2.71]}}, "the first cell": {"vectors, Å": [[-12.085, -5.998, 4.758], [-6.086, 12.044, -4.809], [-3.068, -9.084, -12.118]], "atoms, Å": [["Mg", -16.07, -6.94, -7.33], ["Mg", -13.06, -3.92, -9.76], ["Mg", -10.07, 0.86, -14.54], ["Mg", -13.05, -3.93, -4.86], ["Mg", -11.16, 1.99, -7.33], ["Mg", -8.12, -0.92, -4.86], ["Mg", -13.2, 4.03, -7.3], ["Mg", -14.26, 0.89, -2.44], ["Mg", -13.02, -3.91, -0.07], ["Mg", -11.24, 3.95, -4.82], ["Mg", -6.98, 2.09, -4.85], ["Mg", -6.93, -2.16, -2.44], ["Mg", -6.94, 2.11, -0.01], ["Al", -17.28, -2.07, -9.73], ["Al", -16.13, -5.06, -9.75], ["Al", -17.27, -3.97, -7.33], ["Al", -14.24, 0.9, -12.11], ["Al", -13.15, -2.11, -12.15], ["Al", -14.24, -0.99, -9.73], ["Al", -5.12, -8.13, -9.71], ["Al", -10.08, -0.98, -12.16], ["Al", -11.22, 2.03, -12.11], ["Al", -14.06, -4.93, -7.32], ["Al", -13.1, -10.03, -4.92], ["Al", -13.09, -8.12, -7.32], ["Al", -14.18, -6.99, -4.89], ["Al", -11.02, -1.95, -9.74], ["Al", -10.08, -7.04, -7.3], ["Al", -10.08, -5.09, -9.73], ["Al", -11.18, -4.01, -7.31], ["Al", -8.17, 0.95, -12.12], ["Al", -7.04, -3.99, -9.66], ["Al", -7.0, -2.08, -12.09], ["Al", -8.14, -0.98, -9.71], ["Al", -8.17, -5.11, -7.31], ["Al", -13.13, 2.02, -9.72], ["Al", -7.05, -8.1, -7.3], ["Al", -8.19, -6.97, -4.95], ["Al", -5.12, -2.09, -9.66], ["Al", -4.03, -7.0, -7.31], ["Al", -4.02, -5.11, -9.68], ["Al", -5.12, -3.99, -7.28], ["Al", -11.17, -8.13, -4.91], ["Al", -16.16, -0.95, -7.33], ["Al", -16.16, 0.92, -9.73], ["Al", -17.26, 2.01, -7.32], ["Al", -14.22, 0.93, -7.34], ["Al", -13.14, -2.1, -7.31], ["Al", -14.22, -0.99, -4.88], ["Al", -11.21, 3.96, -9.72], ["Al", -10.05, -0.95, -7.32], ["Al", -10.07, 0.91, -9.75], ["Al", -2.09, -5.1, -7.27], ["Al", -7.09, 2.02, -9.72], ["Al", -19.19, -2.06, -7.35], ["Al", -8.18, 5.04, -9.7], ["Al", -11.0, -1.95, -4.87], ["Al", -10.06, -7.03, -2.5], ["Al", -10.11, -5.09, -4.9], ["Al", -11.17, -4.01, -2.47], ["Al", -8.14, 0.96, -7.3], ["Al", -7.07, -3.95, -4.92], ["Al", -7.04, -2.07, -7.32], ["Al", -17.28, -2.08, -4.94], ["Al", -4.03, -1.02, -7.29], ["Al", -16.12, -5.06, -4.92], ["Al", -5.14, 2.04, -7.27], ["Al", -5.09, -2.05, -4.86], ["Al", -10.12, 5.05, -7.31], ["Al", -4.0, -5.1, -4.91], ["Al", -4.87, -4.16, -2.45], ["Al", -14.22, -5.11, -2.47], ["Al", -19.17, 2.04, -4.91], ["Al", -13.09, -8.12, -2.49], ["Al", -2.07, -0.96, -4.84], ["Al", -17.25, 3.95, -4.86], ["Al", -16.3, -1.09, -2.53], ["Al", -16.16, 0.93, -4.89], ["Al", -17.22, 2.05, -2.47], ["Al", -8.15, -5.08, -2.45], ["Al", -13.25, 1.9, -4.92], ["Al", -14.25, 5.1, -4.83], ["Al", -13.09, -2.05, -2.47], ["Al", -14.14, -0.94, -0.04], ["Al", -10.0, -0.97, -2.46], ["Al", -10.17, 1.08, -4.81], ["Al", -11.2, 2.07, -2.4], ["Al", -8.17, 6.95, -7.24], ["Al", -7.07, 3.96, -7.28], ["Al", -8.16, 5.03, -4.82], ["Al", -10.97, -1.89, -0.02], ["Al", -16.14, 5.08, -2.46], ["Al", -10.08, -5.05, -0.04], ["Al", -11.13, -3.96, 2.36], ["Al", -8.09, 0.92, -2.41], ["Al", -7.05, -3.94, -0.01], ["Al", -8.07, -0.94, 0.0], ["Al", -4.98, 4.1, -4.77], ["Al", -3.97, -0.99, -2.42], ["Al", -3.98, 0.99, -4.84], ["Al", -5.07, 2.08, -2.4], ["Al", -2.09, 0.95, -2.38], ["Al", -7.05, 8.06, -4.84], ["Al", -7.05, 9.97, -7.23], ["Al", -2.09, -0.95, -0.03], ["Al", -14.23, 7.0, -2.42], ["Al", -13.08, 2.07, -0.06], ["Al", -13.15, 3.98, -2.43], ["Al", -17.28, -3.98, -12.15], ["Al", -5.07, -2.08, -0.01], ["Al", -10.09, 5.09, -2.4], ["Al", -10.09, 6.92, -4.79], ["Al", -11.2, 8.08, -2.42], ["Al", -14.24, -5.1, -12.13], ["Al", -13.08, -10.01, -9.71], ["Al", -10.0, 0.98, -0.03], ["Al", -14.18, -6.98, -9.72], ["Al", -8.14, 6.97, -2.41], ["Al", -7.04, 3.97, -2.42], ["Al", -11.18, -4.02, -12.13], ["Al", -17.21, 4.0, -0.04], ["Al", -3.95, 5.12, -2.41], ["Al", -16.1, 0.97, -0.08], ["Al", -8.01, -1.13, -14.52], ["Al", -11.16, -8.14, -9.69], ["Al", -16.19, -0.98, -12.15], ["Al", -10.08, -11.13, -9.7], ["Al", -11.16, -10.03, -7.32], ["Al", -7.98, -4.95, -12.11], ["Al", -7.03, -10.07, -9.72], ["Al", -3.98, 0.98, 0.01], ["Al", -8.14, -7.01, -9.7], ["Al", -17.2, -8.08, -9.76], ["Al", -4.03, -7.02, -12.11], ["Al", -13.03, -2.01, 2.36], ["Al", -5.09, -3.99, -12.09], ["Al", -14.19, -11.12, -7.33], ["Al", -19.2, -3.98, -9.77], ["Al", -19.2, -2.07, -12.16], ["Al", -14.18, -13.01, -4.94], ["Cu", -18.21, -6.0, -8.56], ["Cu", -6.13, -0.01, -10.89], ["Cu", -15.24, -3.0, -10.95], ["Cu", -15.24, -2.99, -8.52], ["Cu", -12.21, -0.08, -13.32], ["Cu", -12.16, -0.03, -10.93], ["Cu", -15.12, -9.08, -6.11], ["Cu", -15.14, -9.05, -3.71], ["Cu", -12.1, -6.09, -8.51], ["Cu", -12.12, -6.1, -6.1], ["Cu", -9.08, -3.02, -10.93], ["Cu", -9.11, -3.05, -8.51], ["Cu", -9.1, -9.08, -6.11], ["Cu", -15.24, 2.96, -8.52], ["Cu", -6.09, -6.05, -8.5], ["Cu", -6.1, -6.03, -6.09], ["Cu", -18.22, -0.02, -8.53], ["Cu", -18.21, -0.02, -6.11], ["Cu", -15.23, -2.98, -6.11], ["Cu", -15.21, -3.02, -3.69], ["Cu", -12.18, -0.09, -8.52], ["Cu", -12.17, -0.1, -6.1], ["Cu", -9.17, 2.99, -10.91], ["Cu", -9.09, 3.01, -8.51], ["Cu", -12.12, -6.1, -3.68], ["Cu", -12.09, -6.09, -1.28], ["Cu", -9.13, -3.06, -6.12], ["Cu", -9.13, -3.1, -3.67], ["Cu", -6.09, -0.02, -8.49], ["Cu", -6.0, -0.02, -6.09], ["Cu", -6.08, -5.97, -3.7], ["Cu", -12.17, 6.1, -6.05], ["Cu", -3.06, -3.04, -6.06], ["Cu", -3.0, -3.02, -3.65], ["Cu", -6.15, 6.01, -8.46], ["Cu", -6.13, 6.02, -6.03], ["Cu", -15.25, 2.96, -6.08], ["Cu", -15.19, 3.03, -3.68], ["Cu", -15.17, -2.98, -1.28], ["Cu", -3.04, 3.05, -3.59], ["Cu", -12.1, -0.03, -3.67], ["Cu", -12.05, -0.01, -1.25], ["Cu", -9.09, 3.03, -6.07], ["Cu", -9.11, 3.01, -3.6], ["Cu", -12.1, -6.05, 1.15], ["Cu", -12.1, -6.0, 3.55], ["Cu", -9.11, -3.04, -1.24], ["Cu", -9.07, -2.99, 1.18], ["Cu", -5.94, 0.02, -3.63], ["Cu", -5.99, -0.02, -1.21], ["Cu", -9.09, 9.01, -6.03], ["Cu", -9.15, 8.98, -3.63], ["Cu", -15.19, 3.06, -1.25], ["Cu", -18.18, -6.04, -10.97], ["Cu", -12.2, 6.07, -3.62], ["Cu", -12.16, 6.03, -1.22], ["Cu", -12.07, 0.06, 1.16], ["Cu", -15.12, -9.08, -8.55], ["Cu", -9.13, 3.03, -1.22], ["Cu", -12.15, -6.08, -10.92], ["Cu", -6.09, 6.03, -3.61], ["Cu", -9.12, -3.06, -13.33], ["Cu", -12.15, -12.08, -8.54], ["Cu", -12.13, -12.07, -6.13], ["Cu", -9.07, -9.12, -10.9], ["Cu", -9.08, -9.08, -8.51], ["Cu", -3.0, 3.04, -1.2], ["Cu", -6.06, -6.06, -10.9], ["Cu", -9.15, 3.0, -15.73], ["Cu", -9.14, 3.01, -13.31]]}, "run_times": ["relaxations with the learned potential PET-MAD, and not DFT, 4 runs (210 atoms): 39 to 43 s each on 4 vCPUs (AMD EPYC).", "PBEsol relaxation, in VASP, 4 runs (210 atoms): 405 to 5,512 s each on 32 vCPUs (AMD EPYC, Intel Xeon).", "r²SCAN single point with optical matrix elements, in VASP, 6 runs (210 atoms): 1,344 to 2,752 s each on 32 vCPUs (AMD EPYC, Intel Xeon).", "PBEsol single point with optical matrix elements, in VASP, 6 runs (210 atoms): 1,406 to 2,252 s each on 32 vCPUs (AMD EPYC, Intel Xeon).", "LDA single point with optical matrix elements, in VASP, 6 runs (210 atoms): 1,351 to 2,372 s each on 32 vCPUs (AMD EPYC, Intel Xeon)."]}